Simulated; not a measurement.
{"property": "core-level binding energies and their shifts (XPS)", "surface": "bare RuAl(110)", "species": "HBr (hydrogen bromide), after a reaction on the surface. It is split into Br (bonded to the surface's Al and Ru) and H (bonded to the surface's Ru). Within the adsorbate 1 Br–H bond opened.", "structure_from": "r²SCAN+rVV10 in our DFT code relaxed it, after a search with a learned potential. That search was for the whole adsorbate and met this product on the way, so other products may lie lower, and the barrier to it wasn't calculated. In that functional it lies at -2.71 eV from the clean slab and the free adsorbate.", "series": ["Core levels of the products of the adsorption of the hydrides of Ge, As, Se and Br on bare RuAl(110), changing the element", "Core levels of the products of the adsorption of the hydrogen halides on bare RuAl(110), changing the halogen", "Core levels of the products of the adsorption of HBr on bare silicides and aluminides, changing the compound"], "slab": "The slab was cut from the bulk crystal, with 4 atomic layers. The lowest 2 are held at the bulk's places. Here its cell has 32 Ru, 32 Al, Br and H in all, on 1.00 nm², which makes 1.00 of the added species per nm².", "definition": "A binding energy is the energy that takes one electron out of that atom's core shell, with the other electrons relaxed and the nuclei held, as in the main line of an X-ray photoelectron spectrum (XPS). It counts from the Fermi level. For a shift from a gas, the clean face's work function is added. A shift is this line less the other, so that a positive one is a higher binding energy. Its initial-state part is the change in the depth of the shell's Kohn–Sham level without a hole, and its final-state part is the rest, which is negative where the hole is better screened. Satellites, multiplets and vibrations are left out.", "method": "Plane-wave PAW DFT in VASP 6.6.1, in r²SCAN, RPBE and PBEsol, all on that one structure, with a cutoff of 450 eV, real-space projectors, Gaussian smearing of 0.15 eV, a Γ-centred 3×3 mesh, and the Coulomb kernel cut off across the vacuum. The PAW files are Ru, Al_GW, Br_GW and H. Each energy is the difference of two self-consistent total energies, with and without the hole (ΔSCF). The hole is spherical and has no spin, and the rest of the core is frozen. The runs have no spin. The electron goes to the Fermi level. Our own classical correction, for a charge and its mirror image with the calculated dipole, takes out the repulsion of the hole's periodic images. Charges are Bader's, from critic2, and count the hole's own. They're only a rough guide to a shift, since a hole makes its atom's basin swell, and the border between two atoms of one element moves easily. So a species' gain of Bader electrons overstates what the hole draws from the slab, most of all where its atom is bonded to the surface. A bond here is a distance within about 0.4 Å of the sum of two covalent radii.", "scale": "The calculation gives only differences, so each functional is made to match one measured line of each element, which no shift depends on: Br 3d5/2 at 77.36 eV in HBr gas (as given by Beach, 1985); Ru 3d5/2 at 280 eV from the Fermi level in ruthenium (as given by the X-Ray Data Booklet); Al 2p3/2 at 72.7 eV from the Fermi level in aluminium (as given by Preobrajenski et al., 2021).", "known_errors": "Our lab check was on faces of metals, clean and with atoms or small molecules. r²SCAN missed 19 measured shifts of the substrate's own top atoms by 0.07 eV on average, or 20% of their mean size (RPBE by 0.06 eV and PBEsol by 0.06 eV), and by 0.1 at most, and had the right sign in 15 of the 15 of 0.2 eV or more. It missed 34 binding energies by 0.20 eV on average, or 0.05% (RPBE by 0.26 eV and PBEsol by 0.27 eV), and by 0.7 at most. In a change of those from one species or surface to another it missed by 0.29 eV, or 23% of the changes' mean size. That met our own marks. It had no case like this one, with such a species on this sort of substrate, so these values' errors may be larger. The scale of Ru and Al is set in a metallic crystal, and carries over to other materials less well. On such scales r²SCAN's binding energies of gases were off from measurements by -0.1 to +0.1 eV for Sn, -1.2 to -0.3 eV for Ti, -1.1 to -0.3 eV for Cr, +0.3 to +0.4 eV for Fe and +0.2 to +0.9 eV for Co (at most 0.3%), and no other element was tested. A distance between such a line and another element's has that error too, and shifts between like compounds should be surer. On the molecules by which we chose the PAW files, r²SCAN's shifts differed on average from those of all-electron PySCF, whose whole core relaxes, by 0.08 eV for Br (3%; 4 molecules; 0.01 eV in the final-state part alone), 0.34 eV for Ru (5%; 3 molecules; 0.07 eV in the final-state part alone) and 0.15 eV for Al (6%; 6 molecules; 0.09 eV in the final-state part alone). In tests on Al, Cu or Ru, a line moved by 0.02 eV on average and 0.07 at most with the holes twice as far apart, at the same coverage (6 holes, in PBEsol); by 0.01 eV on average and 0.02 at most with a finer k-mesh (6 holes, in PBEsol); by 0.04 eV on average and 0.14 at most with a cutoff of 600 eV and exact projectors (6 holes, in r²SCAN). At the top of a tall species the holes' distance moved one by 0.11 eV. No thicker slab of a metal was tested. No shift of a surface species from a free molecule was checked against measurements, and such a one also has the error of the face's vacuum level. The lines are for this coverage, and include the field of the species in the other cells. In three PBEsol tests outside metals, a quarter of the coverage moved a line by 0.14 to 0.37 eV, or 14 to 27% of the species' change to the vacuum level. A line also depends on its structure: bonds 0.02 Å shorter moved one molecule's Hf 4f by 0.22 eV.", "substrate": {"about": "Its own lines are of a hole in a supercell of 128 atoms of the bulk crystal, at the slab's calculated lattice. The scales' crystals have lattices of their own, so even a pure metal's line can differ a little from the one that sets its scale.", "binding_energy_eV": {"Ru 3d5/2": {"r²SCAN": 278.67, "RPBE": 278.71, "PBEsol": 278.68}, "Al 2p3/2": {"r²SCAN": 71.62, "RPBE": 71.71, "PBEsol": 71.67}}, "clean_face's_work_function_eV": {"r²SCAN": 4.75, "RPBE": 4.58, "PBEsol": 4.8}, "work_function_with_the_species_in_r²SCAN_eV": 4.81}, "lines": [{"line": "Br 3d5/2", "atom": "Br1", "which_is": "Br, bonded to 2 Ru and Al of the surface", "atoms_like_it_with_itself": 1, "bond_lengths_ang": {"surface Ru": [2.58, 2.58], "surface Al": [2.72]}, "height_over_the_clean_face's_outermost_heavy_atom_ang": 2.1, "binding_energy_eV": {"r²SCAN": 69.06, "RPBE": 69.15, "PBEsol": 69.16}, "shifts": [{"from": "free HBr's Br bonded to H", "eV": {"r²SCAN": -3.55, "RPBE": -3.63, "PBEsol": -3.4}, "initial-state_part_in_r²SCAN_eV": 0.46, "final-state_part_in_r²SCAN_eV": -4.01}], "in_r²SCAN": {"bader_charge_without_and_with_the_hole_e": [-0.48, -0.03], "species'_gain_of_bader_electrons_with_the_hole": 0.55, "correction_for_the_hole's_images_already_included_eV": -0.01}}, {"line": "Ru 3d5/2", "atom": "Ru2", "which_is": "surface Ru bonded to 6 Al and 4 Ru, and to Br of the species", "atoms_like_it_with_itself": 2, "bond_lengths_ang": {"Al": [2.55, 2.59, 2.6, 2.61, 2.62, 2.64], "Ru": [2.96, 2.98, 3.02, 3.04], "species Br": [2.58]}, "height_over_the_clean_face's_outermost_heavy_atom_ang": 0.1, "binding_energy_eV": {"r²SCAN": 278.69, "RPBE": 278.72, "PBEsol": 278.71}, "shifts": [{"from": "the substrate's own line", "eV": {"r²SCAN": 0.03, "RPBE": 0.01, "PBEsol": 0.03}, "initial-state_part_in_r²SCAN_eV": 0.16, "final-state_part_in_r²SCAN_eV": -0.13}], "in_r²SCAN": {"bader_charge_without_and_with_the_hole_e": [-1.56, -1.42], "correction_for_the_hole's_images_already_included_eV": 0.0}}, {"line": "Al 2p3/2", "atom": "Al3", "which_is": "surface Al bonded to 6 Ru and 4 Al, and to Br of the species", "atoms_like_it_with_itself": 1, "bond_lengths_ang": {"Ru": [2.52, 2.53, 2.58, 2.59, 2.62, 2.62], "Al": [2.91, 2.92, 2.96, 2.97], "species Br": [2.72]}, "height_over_the_clean_face's_outermost_heavy_atom_ang": -0.1, "binding_energy_eV": {"r²SCAN": 72.5, "RPBE": 72.54, "PBEsol": 72.5}, "shifts": [{"from": "the substrate's own line", "eV": {"r²SCAN": 0.88, "RPBE": 0.84, "PBEsol": 0.83}, "initial-state_part_in_r²SCAN_eV": 0.97, "final-state_part_in_r²SCAN_eV": -0.09}], "in_r²SCAN": {"bader_charge_without_and_with_the_hole_e": [1.98, 0.61], "correction_for_the_hole's_images_already_included_eV": 0.0}}, {"line": "Ru 3d5/2", "atom": "Ru4", "which_is": "surface Ru bonded to H, 6 Al and 4 Ru", "atoms_like_it_with_itself": 2, "bond_lengths_ang": {"H": [1.82], "Al": [2.57, 2.58, 2.58, 2.6, 2.6, 2.61], "Ru": [2.94, 3.0, 3.0, 3.01]}, "height_over_the_clean_face's_outermost_heavy_atom_ang": 0.0, "binding_energy_eV": {"r²SCAN": 278.62, "RPBE": 278.65, "PBEsol": 278.63}, "shifts": [{"from": "the substrate's own line", "eV": {"r²SCAN": -0.05, "RPBE": -0.05, "PBEsol": -0.05}, "initial-state_part_in_r²SCAN_eV": 0.06, "final-state_part_in_r²SCAN_eV": -0.11}], "in_r²SCAN": {"bader_charge_without_and_with_the_hole_e": [-1.59, -1.46], "correction_for_the_hole's_images_already_included_eV": 0.0}}], "agreement_of_the_functionals": {"shifts_whose_sign_they_agree_on": 2, "shifts_whose_sign_they_disagree_on": 0, "other_shifts_within_0.1_eV_of_zero_in_one_or_more": 2, "their_mean_span": "0.07 eV, or 7% of the shifts' mean size"}, "clean_face's_top_atoms'_binding_energies_in_r²SCAN_eV": ["Ru bonded to 6 Al and 4 Ru, 0.0 Å deep: 278.53", "Al bonded to 6 Ru and 4 Al, 0.0 Å deep: 71.71", "Al bonded to 8 Ru and 6 Al, 2.1 Å deep: 71.68", "Ru bonded to 8 Al and 6 Ru, 2.1 Å deep: 278.81"], "structure": {"about": "In Å, with z along the outward normal. The atoms with lines are numbered, and the rest of the species and the slab's nearest atoms follow.", "cell_ang": [[11.907, 0.0, 0.0], [-5.954, 8.42, 0.0], [0.0, 0.0, 19.0]], "atoms": ["Br1 0.00 0.00 0.00", "Ru2 1.49 0.52 -2.04", "Al3 0.00 -1.62 -2.18", "Ru4 1.50 -3.73 -2.09", "H 0.00 -3.30 -1.15", "Ru -1.49 -1.60 -4.22", "Ru 1.49 -1.60 -4.22", "Al 2.96 2.59 -2.14", "Al 2.99 -5.82 -2.14", "Ru -1.49 0.53 -2.03", "Al 2.97 -1.60 -2.13", "Ru -1.50 -3.73 -2.09", "Al 0.00 -3.72 -4.21", "Al 0.00 0.51 -4.17", "Al 0.00 -5.85 -2.15", "Al 2.97 -3.71 -4.24", "Al 0.00 2.66 -2.17", "Al 2.97 0.50 -4.23", "Ru 4.44 -3.71 -2.15", "Ru 4.44 0.50 -2.14", "Al -2.97 -1.60 -2.13", "Ru 1.49 -5.82 -4.23", "Ru 1.49 2.60 -4.23"]}, "run_times": ["the ground state of a slab in VASP, in PBEsol and then RPBE and then r²SCAN (66 atoms): 613 s on 16 vCPUs (AMD EPYC).", "a core hole of a slab in VASP, in PBEsol and then RPBE and then r²SCAN, 4 runs (66 atoms): 593 to 762 s each on 16 vCPUs (AMD EPYC, Intel Xeon)."]}